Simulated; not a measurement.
{"subject": "Segregation of B as an interstitial to the coincidence interface of tetragonal MoSi2(110) with Ti(0001)", "series": ["Guests as interstitials at the coincidence interface of tetragonal MoSi2(110) with Ti(0001), in which the guest changes", "B as an interstitial at the interfaces of MoSi2 (C11b), in which the other material or the faces that meet changes"], "method": "Plane-wave PAW r²SCAN, at a cutoff of 450 eV, with no spin–orbit coupling, zero-point energy or entropy. The periodic cell has 108 sites and one guest for every 0.71 nm² of the interface, 9.0 Å from its images. Its size is fixed, and its second interface, whose atoms are held, is 13.5 Å away across the MoSi2. The learned potential PET-MAD proposed forms at the interface from 66 starts. r²SCAN relaxed 6 of those forms, mostly the likeliest to be lowest. The perfect crystal, in a cell of 81 sites, was searched likewise. Throughout, the perfect crystal included, the guest is an added atom. It may prefer another sort of site, which isn't compared here. A guest beside a vacancy wasn't tried, and a large one may lie lower there. Nor was it tried on the sites of the Ti or inside that, where it may lie lower. Relaxations ran to 0.015 eV/Å, looser than the program's default, on 6 k-points with a Gaussian smearing of 0.25 eV. Each energy is a single point on 35 k-points, at a smearing of 0.15 eV, with a search for lower electronic states, extrapolated to no smearing. In those the program solves a few k-points and interpolates to the rest, which isn't its default, and the search's trials take a coarser mesh. The other cells' meshes are about as dense. The other methods are such single points on r²SCAN's lowest structures, scaled to their own volume of MoSi2: PBEsol (330 eV, lengths × 0.9978) and RPBE (330 eV, lengths × 1.0101). Neighbours are an element's atoms up to 1.25 times as far as its nearest. A Bader charge is left out where the program warned that the basins are ill-defined. A segregation energy is a form's energy less that of the guest's lowest form in the perfect crystal, so a negative one means that the interface binds it. The perfect crystal's lowest form was also relaxed in r²SCAN in a cell of 432 sites. That changes its lowest energy by -0.38 eV in r²SCAN, -0.33 eV in PBEsol and -0.31 eV in RPBE, and the segregation energies count from there. Whether the guest would dissolve or precipitate isn't tested.", "known_errors": "In our tests on 6 cases at interfaces, twice the area moved the lowest segregation energy by 0.04 eV on average (8% of the mean size, and at most 0.11 eV), and the change in the work of separation by 0.07 eV on average (8% of the mean size, and at most 0.18 eV). Harder searches on other potentials found a form over 0.05 eV lower, in the bulk or at the interface, in none of 20 random cases, and on the faces in 4 of 20. None of those tests had a compound wire or SiO2. An added guest in a conducting compound has many forms. In MoSi2 and WSi2 a defect's energy can converge slowly with the cell's size. So a weak binding's sign may differ at a lower coverage. ", "lab_check": "Too few measurements could be compared to pass or fail our segregation energies at interfaces. Against the only one, a loosely measured enthalpy at Al's interface with Al₂O₃, r²SCAN bound the guest too weakly, by 57% of the measured size.", "clean_interface": {"method": "r²SCAN", "surface_cells_of_wire_and_partner": [4, 9], "angle_between_their_shortest_lattice_vectors_deg": 0.1, "wire_strain_percent": 0, "partner_principal_strains_percent": [2.8, 2.5], "wire_thickness_A": 13.5, "partner_thickness_A": 9.2, "wire_atoms_in_a_full_layer": 12, "wire_atoms_added_at_the_interface": 0, "wires_outer_layers": [{"atoms": 12, "spacing_from_the_partners_first_layer_A": 2.31}], "pairs_across_the_interface": {"Mo-Ti": {"shortest_A": 2.55, "within_3.77_A": {"pairs_per_nm2": 26.8, "mean_A": 3.3}}, "Si-Ti": {"shortest_A": 2.43, "within_3.25_A": {"pairs_per_nm2": 24.0, "mean_A": 2.73}}}, "work_of_separation_J_m2": 3.98, "work_of_parting_one_layer_within_the_wire_J_m2": 3.75, "found_by": "learned potentials' searches over translations and the number of the wire's formula units, with the lowest forms relaxed in r²SCAN. The orientation and termination were chosen, and the interface was kept sharp."}, "in_the_perfect_crystal": [{"form": "interstitial", "r²SCAN": {"nearest_site_of_the_clean_cell_A": 1.73, "guest_to_neighbours_A": {"Si": [1.99, 1.99, 1.99, 1.99], "Mo": [2.49, 2.49, 2.49, 2.49]}, "guest_Voronoi_volume_A3": 8.9, "largest_move_of_the_host_A": 0.26, "guest_Bader_charge_e": -2.36}}], "at_the_interface": [{"form": "interstitial, on the plane", "such_places_per_nm2": 2.82, "r²SCAN": {"nearest_site_of_the_clean_cell_A": 1.5, "guest_to_neighbours_A": {"Si": [1.92, 1.99], "Ti": [2.13, 2.28, 2.34], "Mo": [2.46, 2.51]}, "guest_Voronoi_volume_A3": 10.2, "largest_move_of_the_host_A": 0.43, "segregation_energy_eV": -2.16}}, {"form": "interstitial, 0.2 Å from the plane", "such_places_per_nm2": 2.82, "r²SCAN": {"nearest_site_of_the_clean_cell_A": 1.44, "guest_to_neighbours_A": {"Si": [1.91, 1.96], "Ti": [2.11, 2.25, 2.3], "Mo": [2.43, 2.47]}, "guest_Voronoi_volume_A3": 9.7, "largest_move_of_the_host_A": 0.47, "segregation_energy_eV": -2.15}}, {"form": "interstitial, on the plane", "such_places_per_nm2": 1.41, "r²SCAN": {"nearest_site_of_the_clean_cell_A": 1.64, "guest_to_neighbours_A": {"Si": [1.97, 2.09], "Ti": [2.1, 2.23, 2.27], "Mo": [2.55, 2.57]}, "guest_Voronoi_volume_A3": 10.6, "largest_move_of_the_host_A": 0.51, "segregation_energy_eV": -1.94}}, {"form": "interstitial, 0.4 Å from the plane, towards the Ti", "such_places_per_nm2": 2.82, "r²SCAN": {"nearest_site_of_the_clean_cell_A": 1.46, "guest_to_neighbours_A": {"Si": [2.07, 2.27], "Ti": [2.12, 2.13, 2.45], "Mo": [2.3]}, "guest_Voronoi_volume_A3": 10.7, "largest_move_of_the_host_A": 0.7, "segregation_energy_eV": -1.73}}], "lowest_form": {"segregation_energy_eV": {"r²SCAN": -2.16, "PBEsol": -2.14, "RPBE": -2.04}, "agreement": "The methods agree on the sign. In r²SCAN, PBEsol and RPBE the interface binds the guest. They span 0.12 eV, or 6% of the largest."}, "cohesion": {"method": "The cell is parted between its two materials by 13 Å of vacuum, with a dipole correction, and relaxed. The change in the work of separation is the guest's energy on the faces less that in its lowest form at the interface (Rice and Wang's measure), so a positive one strengthens it and a negative one embrittles it. This is ideal brittle parting, with no plasticity, and it matters only as far as the guest gathers there. r²SCAN relaxed 12 of the potential's forms on the faces. The two materials stay joined at the cell's second interface.", "lab_check": "This sort missed its lab check, of the sign of a guest's effect on adhesion. With the guest in the lowest form that counted on either face, r²SCAN (in some cases r²SCAN+rVV10) had the right sign in 12 of 13 cases where it lowers a measured adhesion, and in 6 of 11 where it raises one (3 of 11 before we found values on oxides' faces unsound, and stopped counting them). With the guest kept on the wire's face those were 9 of 13 and 9 of 11. Most of the measurements are loose, and a bare face can be far more reactive than a real one.", "doubts": ["Some of these results are doubtful; see the notes after them."], "with_the_guest_on_the_face_of_the_wire": {"form": "added, 1.0 Å beyond the outermost plane of the face of MoSi2", "r²SCAN": {"guest_to_neighbours_A": {"Si": [1.87, 1.87], "Mo": [2.41, 2.42]}, "largest_move_of_the_host_A": 0.31, "guest_Bader_charge_e": -1.88, "change_in_work_function_eV": 0.55, "segregation_energy_eV": -1.46}, "change_in_work_of_separation_eV_per_guest": {"r²SCAN": 0.7, "PBEsol": 0.85, "RPBE": 0.59}, "at_this_coverage": {"r²SCAN": {"J_m2": 0.16, "percent_of_the_clean_work": 4.0}}, "agreement": "The methods agree on the sign. In r²SCAN, PBEsol and RPBE it raises the work of this parting, which isn't the easiest. They span 0.26 eV, or 31% of the largest."}, "with_the_guest_on_the_face_of_the_other_material": {"form": "added, 0.8 Å beneath the outermost plane of the face of Ti", "r²SCAN": {"guest_to_neighbours_A": {"Ti": [2.11, 2.11, 2.17, 2.22, 2.3, 2.31]}, "guest_Voronoi_volume_A3": 10.8, "largest_move_of_the_host_A": 0.4, "change_in_work_function_eV": -0.04, "segregation_energy_eV": -2.53}, "change_in_work_of_separation_eV_per_guest": {"r²SCAN": -0.36, "PBEsol": -0.12, "RPBE": -0.23}, "at_this_coverage": {"r²SCAN": {"J_m2": -0.08, "percent_of_the_clean_work": -2.0}}, "agreement": "The methods agree on the sign. In r²SCAN, PBEsol and RPBE it lowers the work of separation of the interface. They span 0.24 eV, or 67% of the largest."}, "notes_on_the_results": {"doubts": ["In r²SCAN, PBEsol and RPBE, on the faces, the cell without the guest is magnetic, and the guest can change its moments.", "The clean MoSi2 parts more easily within itself, so this isn't where the joint would break, and its own atoms may also gain by staying on the other face."]}}, "structure": {"about": "The lowest form at the interface, relaxed in r²SCAN, in Å, from the guest outwards. The interface is normal to z.", "cell": [[9.035, 0.0, 0.0], [4.496, 7.837, 0.0], [-0.394, -0.228, 22.774]], "atoms": "B 0.00 0.00 0.00; Si 1.25 -0.83 -1.20; Si -1.25 0.77 -1.34; Ti -1.62 0.67 1.21; Ti 1.78 0.63 1.28; Ti 0.30 -1.97 1.22; Mo 1.03 1.90 -1.16; Mo -1.15 -1.93 -1.13; Si 3.31 0.73 -0.91; Ti 0.15 -0.18 3.50; Si -1.19 3.24 -0.94; Ti 0.24 3.31 1.32; Si -3.40 -0.62 -0.92; Si -0.06 -1.33 -3.36; Si 1.00 -3.35 -0.94; Si -0.04 1.30 -3.40; Ti -2.87 -2.01 1.28; Mo 2.22 -0.03 -3.35; Ti 3.24 -1.98 1.52; Mo -2.33 -0.03 -3.37; Ti -1.31 2.41 3.52; Ti -2.83 -0.25 3.53; Ti 1.80 2.42 3.51; Ti -1.26 -2.89 3.45; Ti 3.21 3.30 1.05; Si 2.24 -2.64 -3.29; Si 2.16 2.58 -3.41; Ti 3.15 -0.23 3.61; Si -2.31 -2.62 -3.31; Si 3.29 3.23 -1.38; Si -2.33 2.60 -3.33; Si -3.34 -3.38 -0.91; Ti 4.62 0.53 1.32; Ti 1.68 -2.83 3.60; Mo -0.06 3.90 -3.32; Si 4.46 1.28 -3.33; Si 1.09 -0.67 -5.60; Si -4.57 -1.33 -3.27; Si -1.22 0.63 -5.62; Ti -1.22 0.68 5.76; Mo 5.57 1.94 -1.13; Mo 1.06 1.94 -5.62; Mo -1.19 -1.98 -5.61; Mo -5.64 -2.00 -1.04; Ti 1.71 0.70 5.86; Ti 0.27 -1.92 5.83; Ti -4.30 -2.86 3.59; Ti 4.71 2.43 3.44; Si 3.32 0.63 -5.62; Si -1.19 3.26 -5.59; Si 1.08 -3.28 -5.61; Si -3.44 -0.67 -5.61; Ti -2.74 -2.01 5.76; Ti 0.30 3.22 5.87; Mo 3.34 -1.97 -5.59; Mo 4.47 3.91 -3.37; Ti 3.24 -2.00 5.89; Ti 6.28 3.37 1.29; Si 3.33 3.26 -5.61; Si -3.46 -3.28 -5.59; Ti 3.23 3.23 5.80; Ti 4.73 0.70 5.75; Si -0.08 1.29 -7.87; Si -0.09 -1.32 -7.88; Ti 0.23 -0.21 8.09; Mo 5.58 1.95 -5.61; Mo 2.19 -0.01 -7.86; Mo -2.33 -0.01 -7.88; Ti -2.74 -0.23 7.79; Ti -1.24 2.33 8.09; Si 2.17 2.59 -7.86; Si 2.22 -2.61 -7.85; Ti -1.27 -2.82 8.03; Si -2.31 -2.61 -7.88; Si -2.35 2.59 -7.88; Ti 3.35 -0.21 8.08; Ti 1.77 2.38 8.25; Mo -0.08 3.91 -7.85; Ti 1.77 -2.85 8.24; Si 4.46 1.30 -7.88; Ti 6.26 3.29 5.86; Si -4.59 -1.32 -7.86; Ti -4.19 -2.80 8.08; Ti 4.78 2.33 8.03; Mo 4.44 3.91 -7.85; Si 1.05 -0.66 -10.14; Si -1.23 0.64 -10.22; Mo 1.02 1.94 -10.08; Si -0.42 1.11 10.28; Si -0.45 -1.59 10.26; Mo -1.20 -1.96 -10.14; Mo 1.77 -0.24 10.45; Si 1.03 -3.29 -10.06; Si 3.31 0.64 -10.14; Mo -2.75 -0.23 10.34; Si -1.22 3.25 -10.14; Mo 3.34 -1.95 -10.08; Si -3.45 -0.65 -10.22; Si -2.78 2.43 10.26; Si -2.71 -2.92 10.26; Si 3.98 1.13 10.26; Si 3.33 3.27 -10.06; Si 1.79 2.39 10.68; Mo -0.50 3.69 10.45; Si 1.76 -2.85 10.68; Si -3.46 -3.27 -10.14; Si -5.06 -1.57 10.28; Mo 5.56 1.95 -10.14; Mo 4.02 3.69 10.47"}, "notes_on_the_results": {"doubts": ["A form at the interface that relaxed about 0.7 eV lower isn't counted, since in it the guest had moved into a grain."]}, "run_times": ["relaxations with the learned potential PET-MAD, which propose the guest's sites, 4 runs (81 to 108 atoms): 86 to 268 s each on 16 vCPUs (AMD EPYC).", "r²SCAN relaxation, 15 runs (81 to 109 atoms): 65 to 983 s each on 8 vCPUs (AMD EPYC, Intel Xeon).", "r²SCAN single point, with a search for lower electronic states, in the DFT code, 9 runs (81 to 109 atoms): 230 to 1,332 s each on 8 vCPUs (AMD EPYC, Intel Xeon).", "PBEsol stresses of the perfect crystal, for its lattice, in the DFT code (3 atoms): 20 s on 16 vCPUs (AMD EPYC).", "PBEsol single point, with a search for lower electronic states, in the DFT code, 6 runs (81 to 109 atoms): 78 to 1,050 s each on 8 vCPUs (AMD EPYC, Intel Xeon).", "RPBE stresses of the perfect crystal, for its lattice, in the DFT code (3 atoms): 19 s on 16 vCPUs (AMD EPYC).", "RPBE single point, with a search for lower electronic states, in the DFT code, 6 runs (81 to 109 atoms): 99 to 488 s each on 8 vCPUs (AMD EPYC).", "r²SCAN relaxation, in which at least one calculation stopped for want of memory, 16 runs: 247 to 1,405 s each on 8 vCPUs (AMD EPYC, Intel Xeon).", "r²SCAN relaxation (108 atoms): 30 s on one H200.", "r²SCAN relaxation, 4 runs (109 atoms): 605 to 3,673 s each on 16 vCPUs (AMD EPYC, Intel Xeon).", "r²SCAN relaxation, 12 runs (108 to 433 atoms): 22 to 61 s each on one H100.", "r²SCAN single point, with a search for lower electronic states, in the DFT code (108 atoms): 89 s on one H200.", "r²SCAN single point, with a search for lower electronic states, in the DFT code, 4 runs (109 to 433 atoms): 57 to 90 s each on one H100.", "PBEsol single point, with a search for lower electronic states, in the DFT code, 4 runs (109 to 433 atoms): 23 to 49 s each on one H100.", "PBEsol single point, with a search for lower electronic states, in the DFT code (108 atoms): 39 s on one H200.", "RPBE single point, with a search for lower electronic states, in the DFT code, 4 runs (109 to 433 atoms): 20 to 47 s each on one H100.", "RPBE single point, with a search for lower electronic states, in the DFT code (108 atoms): 40 s on one H200.", "rev-vdW-DF2 stresses of the perfect crystal, for its lattice, in the DFT code (3 atoms): 36 s on 16 vCPUs (Intel Xeon).", "rev-vdW-DF2 single point, with a search for lower electronic states, in the DFT code, 2 runs (81 to 82 atoms): 112 to 179 s each on 8 vCPUs (AMD EPYC, Intel Xeon).", "rev-vdW-DF2 single point, with a search for lower electronic states, in the DFT code, 2 runs (432 to 433 atoms): 22 to 34 s each on one H100."]}